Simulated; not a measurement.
{"formula": "LaPtO3", "space_group": "P2_1/m", "property": "band gap", "method": {"name": "HSE06, without phonons or spin–orbit coupling", "program": "our DFT code", "known_error": "In our one test on a magnet of a 4d or 5d metal HSE06's gap was about 2 eV wider than the measured one, and in 44 magnetic insulators of 3d metals it missed by 0.7 eV on average."}, "notes": ["The least direct gap is taken within one spin.", "HSE06 with spin–orbit coupling isn't set up here for magnets.", "Spin–orbit coupling, which is left out, may change this gap.", "Coordinates of k are in the reciprocal axes of the conventional cell.", "The remaining notes are on the crystal's structure and ground state.", "Without a U, r²SCAN can turn an insulating oxide or halide with moments into a metal.", "The magnetic orders were compared without spin–orbit coupling, which is strong on Pt, and can change which is lowest.", "r²SCAN can give a metal moments that are too large, or that the real one lacks, and can choose the wrong order."], "caution": "Some of these results are doubtful; see the notes after them.", "values": {"band_gap_eV": 0.58, "gap_type": "indirect", "valence_top_at": "zone-boundary point k = (0.5, 0, −0.5)", "conduction_bottom_at": "Γ", "least_direct_gap_eV": 0.76, "least_direct_gap_at": "zone-boundary point k = (0.5, 0, −0.5)", "band_gap_with_spin_orbit_eV": null, "sizes_of_the_largest_moments_within_atomic_spheres_μB": {"Pt": 0.43, "O": 0.14}}, "structure": {"cell": {"a": 3.819, "b": 6.976, "c": 5.455, "beta": 92.09}, "sites": [["La", "2e", 0.2745, 0.25, 0.5201], ["Pt", "2a", 0, 0, 0], ["O", "2e", 0.8556, 0.25, 0.144], ["O", "4f", 0.2329, 0.5572, 0.3169]], "relaxed_in": "r²SCAN", "starting_structure": "a calculated one from the Alexandria database"}, "ground_state": {"method": "r²SCAN", "program": "our DFT code", "energy_above_hull_meV_per_atom": 102, "band_gap_eV": 0.0, "band_gap_with_spin_orbit_eV": 0.0, "magnetic_order": "ferromagnetic", "kind_of_order_is_decided_in_this_method": false}, "repeats": [{"of": "relaxation and ground state", "report": ["Where the record gives no value, any figure that this repeat has for it isn't a value either.", "VASP relaxed LaPtO₃ again in r²SCAN, from our DFT code's structure but with its own starting spins, with VASP's own PAW files and energies of the elements. Our DFT code's values are in brackets.", "It has space group P2_1/m, with a = 3.813 Å (3.819 Å), b = 6.973 Å (6.976 Å), c = 5.453 Å (5.455 Å), β = 92.05° (92.09°), and no atom shifted by more than 0.004 Å within the cell.", "Formation energy: −2.147 eV per atom (−2.137).", "Volume: 14.49 Å³ per atom (14.52).", "Gap in HSE06: 0.57 eV (0.58).", "Gap in r²SCAN: 0.00 eV (0.00).", "Net moment: 1.00 μB per formula unit (1.00).", "Largest site moment: 0.38 μB (0.38).", "Magnetism: undecided, since the lowest states are too close to rank with confidence. One has opposed spins and no net moment, and the results here are for another, which is ferromagnetic, with a net moment of 1.00 μB per formula unit (μ₀M = 0.161 T). The moments within atomic spheres, whose radii are about 0.4 of each atom's shortest bond and so grow with it, are Pt 0.38, O1 0.16, O2 0.15 μB.", "This is the lowest state found from 13 collinear starts. On the structure relaxed from parallel spins, rougher runs with fewer k-points give the states these energies in meV per Pt, by the share of Pt–Pt pairs that are opposed: parallel, 0; none at 3.49 Å, all at 3.81 Å and all at 5.45 Å, +1.9; none at 3.49 Å, none at 3.81 Å and all at 5.45 Å, +3.6; none at 3.49 Å, all at 3.81 Å and none at 5.45 Å, +3.6; all at 3.49 Å, all at 3.81 Å and all at 5.45 Å, +22. With each relaxed and with the full k-points, the best other state lies 0.5 meV per Pt higher. The list leaves out further states, from +5.6 up.", "For the gap, VASP ran HSE06 on a coarse k-mesh. Its gap is corrected by the change in our DFT code's from that mesh to the ground state's, which is under 0.01 eV."], "run_times": {"this_calculation": ["The learned potential PET-OMat, finite-difference Hessian to precondition DFT's relaxation, 4 runs: from 9 s to 12 s (both of those: 20 atoms) on 4 vCPUs (AMD EPYC), summing to 41 s.", "Our DFT code, HSE06 single point with band energies (10 atoms, 24 k-points, bands at 2 k-points, spin-polarised): 31 s on 16 vCPUs (Intel Xeon)."]}}, {"of": "a hybrid functional", "report": ["Where the record gives no value, any figure that this repeat has for it isn't a value either.", "VASP repeated HSE06 on the ground state's structure, at the same band edges, and found a gap of 0.58 eV. It ran on a coarse k-mesh. Its gap is corrected by the change in our DFT code's from that mesh to a finer one, which is under 0.01 eV and is included in that figure.", "Moments in HSE06: Pt 0.43 (0.38 before), O1 0.15 (0.16 before), O2 0.14 (0.15 before) μB, with a net moment of 1.00 μB per formula unit."], "run_times": {"this_calculation": ["Our DFT code, HSE06 single point with band energies (10 atoms, 24 k-points, bands at 2 k-points, spin-polarised): 31 s on 16 vCPUs (Intel Xeon)."]}}], "notes_on_the_results": {"notes": ["Both edges belong to the minority spin.", "HSE06 can hold up moments and open a false gap in a compound of a 4d or 5d metal that is really a metal, as many ruthenates and molybdates are.", "The structure was relaxed as a metal's, since r²SCAN leaves it no gap.", "The remaining notes are on the crystal's structure and ground state.", "Another structure of this formula, one from Alexandria in space group Pbcm, lies 48 meV per atom below the crystal.", "The magnetic order is undecided, since the lowest states are too close to rank with confidence.", "Spin–orbit coupling takes the ground state's density of states at the Fermi level from 0.23 to 0.37 per eV per atom."]}, "run_times": {"this_property": ["Our DFT code, HSE06 single point with band energies, 3 runs (10 atoms, 108 k-points, spin-polarised): from 35 s (bands at 5 k-points) to 2.5 min (bands at 11 k-points) on 16 vCPUs, summing to 4.8 min.", "Our DFT code, PBEsol+U single point, 4 runs (10 atoms, 24 k-points, spin-polarised): 8 to 11 s each on 4 vCPUs (Intel Xeon), summing to 38 s.", "Our DFT code, PBEsol+U search for the lowest filling of the orbitals (10 atoms, 24 k-points, spin-polarised, light settings): 40 s on 4 vCPUs (Intel Xeon).", "Together these used 82 vCPU-minutes."]}}